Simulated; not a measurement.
{"series": "CHCHCHCCCHO* → CCHCHCCCHO* + H*, on the clean faces of conductors", "what_changes": "the face", "about": "These values are gathered from the members' own records, and the series may have further members that aren't given here. A pair of members is compared in the methods that have both. The methods disagree on it if two put it in opposite orders, each by more than any stated margin, and it's otherwise too close to tell if one is within that margin. Signs are counted likewise. A percentage is null where the mean size is within the margin. Agreement between methods doesn't show that they're right.", "quantities": [{"quantity": "the reaction's energy, in eV", "methods_and_checks": ["Plane-wave PAW DFT. rev-vdW-DF2 made the structures and vibrations, from starts that learned potentials proposed, and r²SCAN+rVV10, optB88-vdW and RPBE are single points on those structures. optB88-vdW is close kin to rev-vdW-DF2, so their agreement shows little, and RPBE has no dispersion, so it binds large fragments too weakly. A star marks what is adsorbed. Each fragment is alone in its cell on a clean face, where a film that grows is crowded and rough. Energies are electronic, with no zero-point energy unless they say so. Against 9 binding energies of H, O and small molecules on Ru, Rh and Ir, derived from measurements, the mean absolute error was 0.33 eV (29% of the mean size) in rev-vdW-DF2, 0.49 (43%) in r²SCAN+rVV10, 0.33 (29%) in optB88-vdW and 0.29 (25%) in RPBE. In rev-vdW-DF2, all of them were too strong. RPBE's error is mostly that of NH₃ and two alkanes, which it binds too weakly or not at all. In rev-vdW-DF2, 7 differences between them of over 0.2 eV (0.61 on average) were 25% off, and 100% had the right sign. So rev-vdW-DF2 missed our pass mark (0.2 eV and 25%, with differences under 50% off and 85% right in sign). Trends between faces are barely tested. No measured case had a halogen, a precursor or a large ligand, or was on Mo or a compound."], "members": [{"member": "Ir(211)", "rev-vdW-DF2": -0.35, "r²SCAN+rVV10": -0.5, "optB88-vdW": -0.18, "RPBE": 0.07}, {"member": "Rh(211)", "rev-vdW-DF2": -0.41, "r²SCAN+rVV10": -0.49, "optB88-vdW": -0.33, "RPBE": -0.39}], "agreement": {"margin": 0.05, "all methods but RPBE": {"on_each_member's_sign": {"agree": 2, "disagree": 0}, "on_each_pair's_order": {"agree": 0, "disagree": 0, "too_close_to_tell": 1}}, "all methods": {"on_each_member's_sign": {"agree": 1, "disagree": 1}, "on_each_pair's_order": {"agree": 0, "disagree": 0, "too_close_to_tell": 1}}, "r²SCAN+rVV10 against rev-vdW-DF2": {"on_each_member's_sign": {"agree": 2, "disagree": 0}, "on_each_pair's_order": {"agree": 0, "disagree": 0, "too_close_to_tell": 1}, "mean_difference": -0.115, "mean_absolute_difference_as_percent_of_the_mean_size": 30.3, "mean_absolute_difference_in_changes_between_members_as_percent_of_their_mean_size": 116.7}, "optB88-vdW against rev-vdW-DF2": {"on_each_member's_sign": {"agree": 2, "disagree": 0}, "on_each_pair's_order": {"agree": 1, "disagree": 0}, "mean_difference": 0.125, "mean_absolute_difference_as_percent_of_the_mean_size": 32.9, "mean_absolute_difference_in_changes_between_members_as_percent_of_their_mean_size": 150.0}, "RPBE against rev-vdW-DF2": {"on_each_member's_sign": {"agree": 1, "disagree": 1}, "on_each_pair's_order": {"agree": 1, "disagree": 0}, "mean_difference": 0.22, "mean_absolute_difference_as_percent_of_the_mean_size": 57.9, "mean_absolute_difference_in_changes_between_members_as_percent_of_their_mean_size": 666.7}}}, {"quantity": "the barrier, as the rise from the reactants to the highest of them, the top and the products, in eV", "methods_and_checks": ["Plane-wave PAW DFT. rev-vdW-DF2 made the structures and vibrations, from starts that learned potentials proposed, and r²SCAN+rVV10, optB88-vdW and RPBE are single points on those structures. optB88-vdW is close kin to rev-vdW-DF2, so their agreement shows little, and RPBE has no dispersion, so it binds large fragments too weakly. A star marks what is adsorbed. Each fragment is alone in its cell on a clean face, where a film that grows is crowded and rough. Energies are electronic, with no zero-point energy unless they say so. Against 15 barriers of small molecules on Ru, Rh, Ir and NiAl, derived from measurements (three are those of functionals that match molecular beams, one of them RPBE), the mean absolute error was 0.41 eV (46% of the mean size) in rev-vdW-DF2, 0.50 (55%) in r²SCAN+rVV10, 0.35 (39%) in optB88-vdW and 0.16 (18%) in RPBE. On average rev-vdW-DF2 put the 7 from the gas 0.56 eV (77%) too low, the 5 splittings on the surface 0.29 eV (31%) too low and the 3 recombinations 0.28 eV (22%) too high. In rev-vdW-DF2, 29 differences between them of over 0.2 eV (0.87 on average) were 58% off, and 86% had the right sign. So rev-vdW-DF2 missed our pass mark (0.2 eV and 25%, with differences under 50% off and 85% right in sign). RPBE met it. Trends between faces are barely tested. No measured case had a halogen, a precursor or a large ligand, or was on Mo or a silicide."], "members": [{"member": "Ir(211)", "rev-vdW-DF2": 0.6, "r²SCAN+rVV10": 0.53, "optB88-vdW": 0.61, "RPBE": 0.84}, {"member": "Rh(211)", "rev-vdW-DF2": 0.39, "r²SCAN+rVV10": 0.34, "optB88-vdW": 0.5, "RPBE": 0.49}], "agreement": {"margin": 0.05, "all methods but RPBE": {"on_each_member's_sign": {"agree": 2, "disagree": 0}, "on_each_pair's_order": {"agree": 1, "disagree": 0}}, "all methods": {"on_each_member's_sign": {"agree": 2, "disagree": 0}, "on_each_pair's_order": {"agree": 1, "disagree": 0}}, "r²SCAN+rVV10 against rev-vdW-DF2": {"on_each_member's_sign": {"agree": 2, "disagree": 0}, "on_each_pair's_order": {"agree": 1, "disagree": 0}, "mean_difference": -0.06, "mean_absolute_difference_as_percent_of_the_mean_size": 12.1, "mean_absolute_difference_in_changes_between_members_as_percent_of_their_mean_size": 9.5}, "optB88-vdW against rev-vdW-DF2": {"on_each_member's_sign": {"agree": 2, "disagree": 0}, "on_each_pair's_order": {"agree": 1, "disagree": 0}, "mean_difference": 0.06, "mean_absolute_difference_as_percent_of_the_mean_size": 12.1, "mean_absolute_difference_in_changes_between_members_as_percent_of_their_mean_size": 47.6}, "RPBE against rev-vdW-DF2": {"on_each_member's_sign": {"agree": 2, "disagree": 0}, "on_each_pair's_order": {"agree": 1, "disagree": 0}, "mean_difference": 0.17, "mean_absolute_difference_as_percent_of_the_mean_size": 34.3, "mean_absolute_difference_in_changes_between_members_as_percent_of_their_mean_size": 66.7}}}]}